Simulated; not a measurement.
{"formula": "Cu8Au3", "space_group": "C2/m", "property": "Mössbauer parameters", "of": {"nucleus": "197Au"}, "method": {"name": "r²SCAN", "program": "dft", "known_error": "Those of linear gold(I) were 11 to 38% too small, and those of square-planar gold(III) up to 1.9 mm/s off, most of all where the measured one is near zero."}, "notes": ["Spin–orbit coupling is left out, which can move the gradients at and beside Au. In our tests it moved some heavy elements' by next to nothing, and Bi's in Bi₂Se₃ by over half.", "The line was fitted to shifts from −1.47 to +2.45 mm/s, so one outside that range may be further off."], "caution": "Some of these results are doubtful; see the notes after them.", "structure": {"cell": {"a": 8.386, "b": 3.724, "c": 9.632, "beta": 105.18}, "sites": [["Cu", "4i", 0.1794, 0, 0.2714], ["Cu", "4i", 0.273, 0, 0.9104], ["Cu", "4i", 0.3608, 0, 0.5459], ["Cu", "4i", 0.4545, 0, 0.1798], ["Au", "2a", 0, 0, 0], ["Au", "4i", 0.0952, 0, 0.643]], "relaxed_in": "r²SCAN", "starting_structure": "a calculated one from the Alexandria database"}, "values": {"sites": {"Au1": {"isomer_shift_mm_per_s": null, "quadrupole_splitting_mm_per_s": -0.08}, "Au2": {"isomer_shift_mm_per_s": null, "quadrupole_splitting_mm_per_s": 0.32, "Vzz_1e21_V_per_m2": 3.05, "asymmetry": 0.12, "Vzz_axis": "along b"}}}, "ground_state": {"method": "r²SCAN", "program": "dft", "energy_above_hull_meV_per_atom": 8, "magnetic_order": "none"}, "notes_on_the_results": {"notes": ["The parameters are for atoms at rest. Velocities are for the γ ray of 77.3 keV. The splitting has the sign of eQVzz, for the ground level's tabulated quadrupole moment Q of +547 mb (Stone, IAEA, INDC(NDS)-0833, 2021). A site's number counts its element's sites in the structure's order.", "At Au1 the isomer shift comes out as +2.85 mm/s.", "At Au1, a coarser mesh of k-points changes the quadrupole splitting by 0.06 mm/s.", "So its gradient, in 10²¹ V/m², isn't given as a value: Vzz = −0.66 along a and η = 0.73.", "At Au2 the isomer shift comes out as +2.59 mm/s.", "At Au2, a coarser mesh of k-points changes the quadrupole splitting by 0.06 mm/s.", "By Löwdin's projections in the DFT code, Au1's d orbitals hold 9.75 electrons, and dxy + dx²−y² − (dxz + dyz)/2 − dz² is 0.00, with z along the axis of Vzz; Au2's d orbitals hold 9.75 electrons, and dxy + dx²−y² − (dxz + dyz)/2 − dz² is 0.00, with z along the axis of Vzz. These counts move charge from anions to cations, so they compare only between sites with like neighbours, and to about 0.03 electron. A positive imbalance makes Vzz more positive, but uneven p orbitals, which aren't counted, often outweigh it.", "The isomer shift is against a source in Pt, from the density at the nucleus by a straight line that is fitted to the measured shifts of 12 sites. It misses those by nearly a fifth of their range, so the shift isn't given as a value."]}, "run_times": {"this_property": ["r²SCAN single point with electric field gradients (11 atoms, 1,458 k-points): 41 s on 16 vCPUs (Intel Xeon).", "r²SCAN single point with electric field gradients on a coarser k-mesh as a check (11 atoms, 735 k-points): 97 s on 4 vCPUs (Intel Xeon).", "r²SCAN single point (11 atoms, 735 k-points): 27 s on 16 vCPUs (AMD EPYC).", "Together these used 25 vCPU-minutes."]}}